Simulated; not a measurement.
{"formula": "Ta2Nb6Mo", "space_group": "P-1", "property": "optical response and colour of a metal", "method": {"name": "r²SCAN", "program": "dft", "known_error": "In our tests on 21 metals, its reflectance near 633 nm missed the measured one by 4 percentage points in the median, but by 19 to 28 in copper, TiN and AuAl₂, and in an earlier test by 38 in VN."}, "notes": ["The spectrum is that of independent particles, without local fields or spin–orbit coupling. The free electrons' damping isn't calculated, but taken as 0.1 eV. The transitions between bands are smeared by 0.1 eV, and their lifetimes, which would smooth peaks and dips, are left out.", "A reflectance is a flat surface's at normal incidence, and the colour is that of its mirror reflection in daylight. They and ε are means over polarisations. The film is free-standing and has that mean ε, and the sunlight is AM1.5G. The sphere is far smaller than the wavelength, and a value for a range is a mean over photon energy.", "The lowest plasmon is taken as the first energy at which ε₁ rises through zero with an ε₂ under 2, or under 5 if that zero is sharp. The strongest peak of energy loss can lie far higher. Over 8 eV ε₁ often grazes zero, so the plasmon can be many eV wide, and another zero could have counted. Its energy hasn't been tested against measurement."], "structure": {"cell": {"a": 2.877, "b": 7.122, "c": 8.015, "alpha": 78.8, "beta": 90.08, "gamma": 81.95}, "sites": [["Ta", "2i", 0.1201, 0.6664, 0.5547], ["Nb", "2i", 0.2202, 0.3309, 0.1101], ["Nb", "2i", 0.341, 0.9979, 0.6707], ["Nb", "2i", 0.432, 0.6739, 0.2189], ["Mo", "1a", 0, 0, 0]], "relaxed_in": "r²SCAN", "starting_structure": "a calculated one from the Alexandria database"}, "values": {"unscreened_plasma_energy_of_free_electrons_eV": 6.83, "least_unscreened_plasma_energy_over_polarisations_eV": 6.66, "polarisation_of_plasmon_and_onset": "none, as they are those of the mean ε", "lowest_plasmon_eV": 10.44, "interband_onset_eV": null, "reflectance_percent": {"450 nm": 55, "550 nm": 55, "633 nm": 56, "650 nm": 56}, "permittivity_at_633_nm": {"ε1": -2.5, "ε2": 20}, "interband_ε2": {"0.5 eV": 77, "0.75 eV": 23, "1 eV": 13, "1.25 eV": 13, "1.5 eV": 15, "2 eV": 19, "3 eV": 18, "5 eV": 21}, "plasmonic_quality_−ε1/ε2_at_633_nm": 0.13, "colour_CIELAB": {"L*": 79, "a*": 1, "b*": 0, "C*": 1}, "sunlight_absorbed_by_an_opaque_piece_percent": 31, "daylight_through_a_10_nm_film_percent": 21, "width_of_hyperbolic_range_eV": 0.0, "absorption_of_a_small_sphere_in_water_um2_per_um3": {"400 to 700 nm": 13, "700 to 1350 nm": 4.6}, "mean_interband_ε2_from_800_to_2500_nm": 21}, "ground_state": {"method": "r²SCAN", "program": "dft", "energy_above_hull_meV_per_atom": 33, "magnetic_order": "none"}, "notes_on_the_results": {"notes": ["The free electrons' plasma energy is 6.83 eV (7.0 at 24° from a, 6.8 at 33° from b and 6.7 at 33° from c). The mean ε₁ first rises through zero at 3.77 eV, but with an ε₂ of 15 that is too damped to count as a plasmon. The lowest zero that is sharp, or has little loss, is the plasmon at 10.44 eV.", "Up to 8 eV, the mean ε₂ of the transitions between bands has local peaks of 20 at 2.5 eV and 21 at 5.0 eV. It is already over 1 at 0.3 eV, the lowest energy that is looked at, so no onset is given. A clear window, in which it stays under 1 just above the plasmon, is looked for only where the plasmon lies under 5 eV.", "The absorption of a small sphere of it in water has no strong, clear peak between 0.5 and 5 eV. The sphere's plasmon needs ε₁ near −3.5 and a small ε₂.", "From 3.70 eV to 3.85 eV, ε₁ is negative for one polarisation and positive for another, and that is the widest of several such stretches. But to count as hyperbolic it has to be larger in size than ε₂ in both, and no such range is 0.05 eV wide. Within that stretch it comes nearest at 3.78 eV, where ε is −0.46 + 15i at 48° from c and 0.43 + 15i at 32° from b."]}, "run_times": {"this_property": ["r²SCAN single point with independent-particle optics (9 atoms, 400 k-points, 200-point k-mesh for the optics, 155 bands, k·p interpolation between the k-points): 71 s on 16 vCPUs (AMD EPYC)."]}}